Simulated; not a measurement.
{"material": "P-3m1 PtSe₂(0001) on C2/m TaSb₂(10-1)", "family": "joints between two conductors", "design": {"substrate": "TaSb2", "film": "PtSe2", "fit": 1}, "method": "One abrupt interface between two stoichiometric slabs in vacuum, at 0 K, with the film strained to the substrate. Indices are on the axes of each space group's standard setting. Each crystal was relaxed beforehand in r²SCAN+rVV10 in VASP. The learned potential PET-MAD ranked its faces and endings, and with D3 chose the arrangement, and but for magnetic metals and some other magnets set the film's thinning and inner displacements and each slab's far face, which DFT holds as they are. r²SCAN+rVV10 in our DFT code (PAW, 480 eV, dipole correction) relaxed up to 6 Å on each side of the interface, and the same atoms of each slab alone, for up to three pairs of endings. The values are those of the pair with the highest work of separation less the cost of its two cuts, which is the potential's less what the bare slabs gain in DFT.", "check_against_measurements": {"summary": "The works were compared with published values for 30 pairs. The 6 pairs of solid elements, whose values rest on estimated surface energies, were 0.27 J/m² off (root mean square), but the 24 of a metal on a carbide, nitride or boride, mostly measured as liquid drops and then raised by 28% (the median by which the solid metals' calculated surface energies exceed their liquids' measured surface tensions), were 1.3 J/m² too high on average, and their differences hardly beat predicting none (1.15 against 1.26 J/m²). The work functions of 41 faces, nearly all of elements, were 0.31 eV off, and 0.11 eV too low on average. Works between other compounds, and the distance, are unchecked. About a fifth of the library was added after this comparison: most of its magnets, ordered alloys and semimetals, every crystal of over 24 atoms, and those with Pr, Nd or a noble gas.", "properties": {"work of separation": {"bar": "missed, with an error in a change of 1.18 J/m², against a bar of 0.45 and 1.44 for predicting no change", "least_change_taken_as_resolved": "1.45 J/m²"}, "contact potential": {"bar": "missed, with an error in a change of 0.41 eV, against a bar of 0.30 and 0.82 for predicting no change", "least_change_taken_as_resolved": "0.45 eV"}}}, "warnings": ["Nothing tests how far the two crystals would react in time, or whether this interface could be grown. Other faces, endings or oxygen contents can give very different values."], "caution": "Some of these results are doubtful; see the notes after them.", "substrate": {"formula": "TaSb2", "space_group": "C2/m", "lattice_lengths_A": [10.245, 3.672, 8.328], "face": "(10-1)", "cells_in_the_ending": 1, "outer_planes_before_relaxing": "Sb, Sb at 0.7 Å, Ta at 1.3 Å, Ta at 1.9 Å", "on_the_relaxed_bare_face": "each element's outermost atom lies at a depth of 0.0 Å for Sb and 1.3 Å for Ta", "bare_work_function_eV": 4.9}, "film": {"formula": "PtSe2", "space_group": "P-3m1", "lattice_lengths_A": [3.73, 3.73, 5.346], "face": "(0001)", "cells_in_the_ending": 1, "outer_planes_before_relaxing": "Se, Pt at 1.3 Å, Se at 2.6 Å", "on_the_relaxed_bare_face": "each element's outermost atom lies at a depth of 0.0 Å for Se and 1.4 Å for Pt", "note": "The lattice lengths are the unstrained crystal's, and the bare levels the strained film's.", "bare_work_function_eV": 4.95}, "fit": "6 cells of PtSe₂(0001) on 2 of TaSb₂(10-1), with [11-20] along [010], in 68.8 Å² and 90 atoms; the film is strained by −1.6% and −3.3% in the plane and +4.0% along its normal", "values": {"work_of_separation_J_per_m2": 0.33, "shortest_distance_across_A": 3.0, "contact_potential_eV": 0.05}, "standard_errors": {"contact_potential_eV": 0.28}, "definitions": {"work_of_separation_J_per_m2": "The energy to part the interface into two relaxed slabs, with the film still strained.", "shortest_distance_across_A": "The shortest distance between an atom of the substrate and one of the film.", "contact_potential_eV": "The film's work function less the substrate's, on the bare faces that join.", "standard_errors": "Rough allowances for tied endings, a field in a slab, charge in r²SCAN's bands or a semimetal's gap on the k-mesh. They aren't statistical, and leave out the method's own error."}, "search": ["the learned potential PET-MAD, with D3's dispersion, relaxed 32 placings, and has a work of separation of 0.52 J/m² for this one", "TaSb₂ ends, before relaxing and in one cell of its face, in Sb, Sb at 0.7 Å, Ta at 1.3 Å, Ta at 1.9 Å", "PtSe₂ ends, before relaxing and in one cell of its face, in Se, Pt at 1.3 Å, Se at 2.6 Å"], "other_endings": [], "bonding": "shortest distance across 3.00 Å (Se–Sb, the film's atom first); contacts within 1.17 times their covalent radii and 0.7 Å of both atoms' shortest: Se–Sb 1.5 per nm² at 3.00 Å", "structure": {"cell_A": [[3.672, 0.0, 0.0], [0.0, 18.74, 0.0], [0.0, 0.0, 40.32]], "symbols": "Sb Sb Ta Ta Sb Sb Sb Sb Ta Ta Sb Sb Sb Sb Ta Ta Sb Sb Sb Sb Ta Ta Sb Sb Sb Sb Ta Ta Sb Sb Sb Sb Ta Ta Sb Sb Se Pt Se Se Pt Se Se Pt Se Se Pt Se Se Pt Se Se Pt Se Se Pt Se Se Pt Se Se Pt Se Se Pt Se Se Pt Se Se Pt Se Se Pt Se Se Pt Se Se Pt Se Se Pt Se Se Pt Se Se Pt Se", "substrate_atoms": 36, "positions_from_the_learned_potential_A": [[1.84, 2.5, 6.65], [1.84, 6.29, 7.15], [3.67, 4.34, 8.08], [0.0, 1.39, 8.63], [1.84, 8.53, 8.93], [1.84, 3.14, 9.95], [3.67, 5.81, 10.52], [0.0, 0.31, 11.25], [1.84, 7.6, 11.84], [1.84, 4.59, 12.49], [0.0, 2.5, 13.01], [0.0, 6.38, 13.78], [1.83, 9.02, 14.32], [1.83, 3.67, 15.35], [3.67, 1.47, 15.58], [3.67, 7.84, 16.21], [1.83, 5.91, 17.21], [1.84, 0.43, 17.42], [1.84, 11.87, 6.65], [1.84, 15.66, 7.15], [3.67, 13.71, 8.08], [0.0, 10.76, 8.63], [1.84, 17.9, 8.93], [1.84, 12.51, 9.95], [3.67, 15.18, 10.52], [0.0, 9.68, 11.25], [1.84, 16.97, 11.84], [1.83, 13.96, 12.52], [0.0, 11.85, 13.02], [0.0, 15.77, 13.83], [1.83, 18.35, 14.4], [1.83, 12.96, 15.32], [3.67, 10.77, 15.63], [3.67, 17.17, 16.43], [1.83, 15.18, 17.11], [1.83, 9.68, 17.56], [1.82, 9.37, 33.67], [3.65, 8.34, 32.31], [3.65, 10.44, 30.96], [1.81, 9.43, 28.18], [3.65, 8.4, 26.82], [3.65, 10.5, 25.46], [1.82, 9.55, 22.82], [3.66, 8.48, 21.5], [3.66, 10.52, 20.08], [3.65, 12.49, 33.67], [1.82, 11.46, 32.31], [1.82, 13.56, 30.96], [3.65, 12.55, 28.18], [1.81, 11.52, 26.82], [1.81, 13.62, 25.46], [3.66, 12.79, 22.55], [1.82, 11.62, 21.35], [1.82, 13.56, 19.69], [1.82, 15.61, 33.67], [3.65, 14.58, 32.31], [3.65, 16.68, 30.96], [1.81, 15.68, 28.18], [3.65, 14.65, 26.82], [3.65, 16.74, 25.46], [1.82, 15.73, 22.3], [3.66, 14.71, 20.94], [3.66, 16.87, 19.57], [3.65, 18.74, 33.67], [1.82, 17.71, 32.31], [1.82, 1.07, 30.96], [3.65, 0.06, 28.18], [1.81, 17.77, 26.82], [1.81, 1.13, 25.46], [3.65, 18.73, 22.53], [1.82, 17.85, 21.04], [1.82, 1.35, 20.02], [1.82, 3.12, 33.67], [3.65, 2.09, 32.31], [3.65, 4.19, 30.96], [1.81, 3.18, 28.18], [3.65, 2.15, 26.82], [3.65, 4.25, 25.46], [1.81, 3.22, 22.84], [3.65, 2.25, 21.44], [3.66, 4.38, 20.14], [3.65, 6.24, 33.67], [1.82, 5.22, 32.31], [1.82, 7.31, 30.96], [3.65, 6.31, 28.18], [1.81, 5.28, 26.82], [1.81, 7.37, 25.46], [3.65, 6.39, 22.87], [1.82, 5.36, 21.54], [1.82, 7.43, 20.17]], "relaxed_positions_A": [[1.84, 2.5, 6.65], [1.84, 6.29, 7.15], [3.67, 4.34, 8.08], [0.0, 1.39, 8.63], [1.84, 8.53, 8.93], [1.84, 3.14, 9.95], [3.67, 5.81, 10.52], [0.0, 0.31, 11.25], [1.84, 7.6, 11.84], [1.84, 4.6, 12.49], [-0.0, 2.51, 13.03], [-0.0, 6.43, 13.78], [1.83, 9.08, 14.37], [1.83, 3.72, 15.36], [3.67, 1.51, 15.65], [3.67, 7.89, 16.25], [1.83, 5.96, 17.17], [1.84, 0.38, 17.48], [1.84, 11.87, 6.65], [1.84, 15.66, 7.15], [3.67, 13.71, 8.08], [0.0, 10.76, 8.63], [1.84, 17.9, 8.93], [1.84, 12.51, 9.95], [3.67, 15.18, 10.52], [0.0, 9.68, 11.25], [1.84, 16.97, 11.84], [1.84, 13.96, 12.51], [-0.0, 11.86, 13.04], [-0.0, 15.8, 13.77], [1.84, 18.44, 14.37], [1.83, 13.07, 15.36], [3.67, 10.87, 15.69], [3.67, 17.24, 16.28], [1.83, 15.3, 17.15], [1.83, 9.72, 17.57], [1.82, 9.4, 34.14], [3.66, 8.37, 32.77], [3.66, 10.47, 31.43], [1.82, 9.46, 28.65], [3.65, 8.43, 27.29], [3.65, 10.53, 25.93], [1.82, 9.56, 23.1], [3.65, 8.49, 21.78], [3.66, 10.54, 20.37], [3.66, 12.52, 34.14], [1.82, 11.49, 32.77], [1.82, 13.59, 31.43], [3.66, 12.58, 28.65], [1.82, 11.56, 27.29], [1.82, 13.65, 25.93], [3.66, 12.78, 22.88], [1.82, 11.63, 21.66], [1.82, 13.58, 20.06], [1.82, 15.64, 34.14], [3.66, 14.62, 32.77], [3.66, 16.71, 31.43], [1.82, 15.71, 28.65], [3.65, 14.68, 27.29], [3.65, 16.77, 25.93], [1.82, 15.74, 22.67], [3.66, 14.73, 21.33], [3.66, 16.89, 20.01], [3.66, 18.77, 34.14], [1.82, 17.74, 32.77], [1.82, 1.1, 31.43], [3.66, 0.09, 28.65], [1.82, 17.8, 27.29], [1.82, 1.16, 25.93], [3.66, 18.78, 22.88], [1.82, 17.87, 21.44], [1.82, 1.36, 20.32], [1.82, 3.15, 34.14], [3.66, 2.12, 32.77], [3.66, 4.22, 31.43], [1.82, 3.22, 28.65], [3.65, 2.19, 27.29], [3.65, 4.28, 25.93], [1.82, 3.24, 23.13], [3.65, 2.26, 21.75], [3.65, 4.37, 20.43], [3.66, 6.27, 34.14], [1.82, 5.25, 32.77], [1.82, 7.34, 31.43], [3.66, 6.34, 28.65], [1.82, 5.31, 27.29], [1.82, 7.4, 25.93], [3.65, 6.41, 23.14], [1.82, 5.37, 21.81], [1.82, 7.44, 20.44]], "largest_force_eV_per_A": 0.042}, "notes_on_the_results": {"warnings": ["TaSb₂ has few states at its Fermi level, which its faces, strain or doping can therefore move, and it's calculated without spin–orbit coupling.", "PtSe₂ has few states at its Fermi level, which its faces, strain or doping can therefore move, and it's calculated without spin–orbit coupling. On this k-mesh its slab shows a gap of 0.55 eV, within which that level is unsure, and the standard errors allow half of it.", "The calculated cell of PtSe₂ differs in shape from its measured one by over 5%, so the fit and the strains may not be the real crystal's."]}, "run_times": ["structure search with the learned potential PET-MAD and D3 (90 atoms): 174 s on 16 vCPUs (AMD EPYC).", "r²SCAN+rVV10 relaxation of a slab in our DFT code, 3 runs (36 to 90 atoms): 71 to 565 s each on 16 vCPUs (AMD EPYC, Intel Xeon).", "r²SCAN+rVV10 single point of a slab in our DFT code (90 atoms): 249 s on 60 vCPUs (AMD EPYC).", "r²SCAN+rVV10 single point of a slab in our DFT code, 2 runs (36 to 54 atoms): 65 to 250 s each on 16 vCPUs (AMD EPYC, Intel Xeon)."]}